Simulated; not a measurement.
{"formula": "Nb3Mn4B7", "space_group": "Cmcm", "property": "electric field gradients and quadrupole couplings", "method": {"name": "r²SCAN", "program": "dft", "known_error": "In our tests on 74 crystals, none a known magnet or with a U, 83 quadrupole couplings lay typically 10% from the measured ones, but small ones can be far off, and in four salts with nearly degenerate d orbitals Fe's Mössbauer splittings were mostly 1.6 to 3 times too large."}, "notes": ["The gradients are for atoms at rest. Vzz is the tensor's principal value of largest size. A coupling is the size of eQVzz/h, for the isotope's tabulated quadrupole moment Q (Stone, IAEA, INDC(NDS)-0833, 2021). A site's number counts its element's sites in the structure's order.", "The gradients are those of the magnetic state, whose order, uneven filling of the orbitals or slight distortion can give a site a gradient or an asymmetry that the structure's symmetry forbids. Where it makes a site's atoms differ, the largest is given. An NQR line leaves out the hyperfine field of that order, which would split it.", "The remaining notes are on the crystal's structure and ground state.", "r²SCAN can give a metal moments that are too large, or that the real one lacks, and can choose the wrong order."], "caution": "Some of these results are doubtful; see the notes after them.", "values": {"sites": {"Nb1": {"Vzz_1e21_V_per_m2": -2.68, "asymmetry": 0.33, "isotope": "93Nb", "quadrupole_coupling_size_MHz": 20.8, "highest_NQR_line_MHz": 3.43}, "Nb2": {"Vzz_1e21_V_per_m2": 4.43, "asymmetry": 0.24, "isotope": "93Nb", "quadrupole_coupling_size_MHz": 34.3, "highest_NQR_line_MHz": 5.69}, "Mn1": {"Vzz_1e21_V_per_m2": 3.66, "asymmetry": 0.02, "isotope": "55Mn", "quadrupole_coupling_size_MHz": 29.2, "highest_NQR_line_MHz": 8.75}, "Mn2": {"Vzz_1e21_V_per_m2": 3.48, "asymmetry": 0.69, "isotope": "55Mn", "quadrupole_coupling_size_MHz": 27.8, "highest_NQR_line_MHz": 7.74}, "Mn3": {"Vzz_1e21_V_per_m2": -2.43, "asymmetry": 0.98, "isotope": "55Mn", "quadrupole_coupling_size_MHz": 19.4, "highest_NQR_line_MHz": 5.14}, "B1": {"Vzz_1e21_V_per_m2": -0.41, "asymmetry": 0.17, "Vzz_axis": "along b", "isotope": "11B", "quadrupole_coupling_size_MHz": 0.401, "highest_NQR_line_MHz": 0.202}, "B2": {"Vzz_1e21_V_per_m2": 0.63, "asymmetry": 0.16, "Vzz_axis": "at 56° to its shortest bond (to B)", "isotope": "11B", "quadrupole_coupling_size_MHz": 0.618, "highest_NQR_line_MHz": 0.31}, "B3": {"Vzz_1e21_V_per_m2": -0.32, "asymmetry": 0.14, "Vzz_axis": "at 51° to its shortest bond (to B)", "isotope": "11B", "quadrupole_coupling_size_MHz": 0.309, "highest_NQR_line_MHz": 0.155}, "B4": {"Vzz_1e21_V_per_m2": -0.21, "asymmetry": 0.18, "Vzz_axis": "towards a neighbouring B", "isotope": "11B", "quadrupole_coupling_size_MHz": 0.201, "highest_NQR_line_MHz": 0.101}}}, "structure": {"cell": {"a": 3.178, "b": 18.774, "c": 9.022}, "sites": [["Nb", "4c", 0, 0.1943, 0.25], ["Nb", "8f", 0, 0.0807, 0.5551], ["Mn", "4c", 0, 0.0405, 0.25], ["Mn", "4c", 0, 0.3442, 0.25], ["Mn", "8f", 0, 0.3006, 0.5024], ["B", "4c", 0, 0.4565, 0.25], ["B", "8f", 0, 0.2119, 0.651], ["B", "8f", 0, 0.3925, 0.6486], ["B", "8f", 0, 0.4851, 0.5914]], "relaxed_in": "r²SCAN", "starting_structure": "a guess, made by putting other elements into another crystal's structure, and relaxing or resizing it with learned potentials"}, "ground_state": {"method": "r²SCAN", "program": "dft", "energy_above_hull_meV_per_atom": 72, "magnetic_order": "ferromagnetic", "kind_of_order_is_decided_in_this_method": false}, "notes_on_the_results": {"notes": ["By Löwdin's projections, B1's p orbital along the axis of Vzz holds 0.94 electrons, and the two across it 0.88 each on average; B2's p orbital along the axis of Vzz holds 0.90 electrons, and the two across it 0.95 each on average; B3's p orbital along the axis of Vzz holds 0.93 electrons, and the two across it 0.88 each on average. These counts move charge from anions to cations, so they compare only between sites with like neighbours, and to about 0.03 electron. In our tests an imbalance of under 0.2 electron followed the gradient poorly.", "At Nb1, Nb2, Mn1, Mn2 and Mn3, a coarser mesh of k-points may change the gradient by up to a quarter, or by 0.04 × 10²¹ V/m² where it is small.", "Where the asymmetry is near 1, Vzz's sign and axis say little.", "The remaining notes are on the crystal's structure and ground state.", "The magnetic order is undecided, since the lowest states are too close to rank with confidence."]}, "run_times": {"this_property": ["r²SCAN single point with electric field gradients, 2 runs (28 atoms, spin-polarised): 2.1 min (240 k-points) and 3.3 min (540 k-points) on 16 vCPUs (Intel Xeon).", "r²SCAN single point (28 atoms, 320 k-points, spin-polarised): 65 s on 16 vCPUs (AMD EPYC).", "Together these used 1.7 vCPU-hours."]}}